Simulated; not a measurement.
{"formula": "(SF3)(BF4)", "space_group": "Pnma", "property": "Bader charges", "method": {"name": "r²SCAN+rVV10, with Bader's analysis of the density", "program": "our DFT code", "known_error": "In our tests on over 100 crystals, our DFT code's and VASP's mean charges of an element differed by 0.01 e in the median, and by about 0.3 e at most, in perchlorates, where our DFT code's match a calculation with all the electrons."}, "notes": ["Sites are numbered by element in the order of the structure's list, and are given only where an element's atoms differ by 0.05 e or more.", "A Bader charge is not an oxidation state: in a salt it's usually smaller, and in an alloy it also counts how the atoms share the space.", "Our own script averages the atoms' charges, and gives any maximum of the density on a bond between two like atoms of a non-metal or metalloid to those atoms.", "The remaining notes are on the crystal's structure and ground state.", "In a crystal of molecules, the gap in r²SCAN+rVV10 was typically 35 to 45% narrower than by G₀W₀ in our tests."], "values": {"mean_charges_e": {"B": 2.52, "S": 2.85, "F": -0.77}, "charges_of_unlike_sites_e": {"F1": -0.85, "F2": -0.67, "F3": -0.83, "F4": -0.83, "F5": -0.67}, "mean_basin_volumes_Å3": {"B": 1.0, "S": 8.5, "F": 14.0}}, "structure": {"cell": {"a": 9.142, "b": 5.488, "c": 8.836}, "sites": [["B", "4c", 0.0163, 0.25, 0.1674], ["S", "4c", 0.2753, 0.25, 0.6105], ["F", "4c", 0.0733, 0.25, 0.0222], ["F", "4c", 0.2118, 0.25, 0.7701], ["F", "4c", 0.3625, 0.25, 0.3383], ["F", "8d", 0.0648, 0.0418, 0.2459], ["F", "8d", 0.1802, 0.0412, 0.5495]], "relaxed_in": "r²SCAN+rVV10", "starting_structure": "a measured one from the Crystallography Open Database"}, "ground_state": {"method": "r²SCAN+rVV10", "program": "our DFT code", "energy_above_hull_meV_per_atom": 0, "magnetic_order": "none"}, "notes_on_the_results": {"notes": ["The basins leave out 3% of the cell, where the density is under 0.001 electrons per bohr³.", "The remaining notes are on the crystal's structure and ground state.", "Its volume ends 11% smaller than in the measured structure from which it began. The calculation leaves out thermal and zero-point expansion."]}, "run_times": {"this_property": ["Our DFT code, r²SCAN+rVV10 single point with Bader charges (36 atoms, 90 k-points): 39 s on 16 vCPUs (Intel Xeon)."]}}